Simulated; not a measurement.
{"formula": "C6H6ClN3", "space_group": "P2_1/c", "property": "orbital make-up of the electronic states", "method": {"name": "r²SCAN+rVV10, with Löwdin's projections of the states", "program": "our DFT code", "known_error": "In our tests on 61 crystals, our DFT code and VASP agreed within 0.05 eV on a centre and 1 point on a share nine times in ten, but another choice of orbitals often changes a share by 10 to 60% of itself, and typically moves a centre by 0.1 eV, or by 0.3 for an early metal's d and 0.7 for a metal's p."}, "notes": ["Our DFT code projects the states on free atoms' orbitals, made orthogonal by Löwdin's method, and our own script averages over energy, so counts and shares are approximate.", "A shell's centre is the mean energy of the middle 80% of its filled states, over all its element's atoms, and its marks are the means around their 10% and 90% points. Its count includes its share of the bonds, so a formally empty shell has one too.", "Energies are from the valence-band top, and states are counted down to −12 eV. A shell may have gaps between its marks, so its centre is a mean and needn't be a level. Weight in a distant band can pull a mark far out, and the centre too.", "The shares of the highest filled and the lowest empty state are means over any states that are degenerate with them. Those within 0.3 eV can differ, since a flatter band nearby can outweigh that state.", "The rest of the states lies in shells that aren't named, such as most elements' outer s, or in no orbital, as between the atoms.", "The remaining notes are on the crystal's structure and ground state.", "In a crystal of molecules, the gap in r²SCAN+rVV10 was typically 35 to 45% narrower than by G₀W₀ in our tests."], "caution": "Some of these results are doubtful; see the notes after them.", "values": {"filled_shells": {"C 2p": {"electrons_per_atom": 2.5, "centre_eV": -5.36, "lower_mark_eV": -9.7, "upper_mark_eV": -1.8}, "H 1s": {"electrons_per_atom": 0.6, "centre_eV": -6.77, "lower_mark_eV": -10.1, "upper_mark_eV": -3.9}, "N 2p": {"electrons_per_atom": 3.6, "centre_eV": -4.97, "lower_mark_eV": -9.1, "upper_mark_eV": -1.3}, "Cl 3p": {"electrons_per_atom": 5.7, "centre_eV": -0.66, "lower_mark_eV": -1.1, "upper_mark_eV": -0.3}}, "shares_within_0.3_eV_of_the_valence_band_top_percent": {"Cl 3p": 45, "N 2p": 28, "C 2p": 26, "the rest": 1}, "shares_within_0.3_eV_of_the_conduction_band_bottom_percent": {"C 2p": 76, "N 2p": 19, "Cl 3p": 1, "the rest": 4}, "shares_of_the_highest_filled_state_percent": {"N 2p": 51, "C 2p": 45, "Cl 3p": 3, "the rest": 1}, "shares_of_the_lowest_empty_state_percent": {"C 2p": 77, "N 2p": 18, "Cl 3p": 1, "the rest": 5}}, "structure": {"cell": {"a": 3.891, "b": 11.71, "c": 14.81, "beta": 95.76}, "sites": [["C", "4e", 0.0659, 0.1891, 0.0175], ["C", "4e", 0.0937, 0.1415, 0.6105], ["C", "4e", 0.0849, 0.6313, 0.4169], ["C", "4e", 0.1563, 0.1941, 0.5306], ["C", "4e", 0.1531, 0.6885, 0.3364], ["C", "4e", 0.2969, 0.1315, 0.4614], ["H", "4e", 0.1157, 0.1483, 0.9545], ["H", "4e", 0.1184, 0.6581, 0.7681], ["H", "4e", 0.16, 0.0536, 0.6262], ["H", "4e", 0.1595, 0.5426, 0.424], ["H", "4e", 0.3648, 0.6858, 0.2164], ["H", "4e", 0.3946, 0.5575, 0.2794], ["N", "4e", 0.0557, 0.7001, 0.8264], ["N", "4e", 0.3066, 0.6397, 0.2708], ["N", "4e", 0.4052, 0.0805, 0.4035], ["Cl", "4e", 0.4365, 0.6106, 0.6707]], "relaxed_in": "r²SCAN+rVV10", "starting_structure": "a measured one from the Crystallography Open Database"}, "ground_state": {"method": "r²SCAN+rVV10", "program": "our DFT code", "energy_above_hull_meV_per_atom": 217, "magnetic_order": "none"}, "notes_on_the_results": {"notes": ["What a shell has below the lowest energy that is counted, as in the 2s bands of N, O and F, is left out, so its count can be short. That limit may run through a band here, so the marks and centres of H 1s may depend on it.", "The remaining notes are on the crystal's structure and ground state.", "Its volume ends 6% smaller than in the measured structure from which it began. The calculation leaves out thermal and zero-point expansion."]}, "run_times": {"this_property": ["Our DFT code, r²SCAN+rVV10 single point with density of states (64 atoms, 63 k-points, 280-point k-mesh for the density of states): 2.2 min on 16 vCPUs (Intel Xeon)."]}}